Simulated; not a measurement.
{"formula": "YIrGe", "space_group": "Pnma", "property": "Mössbauer parameters", "of": {"nucleus": "193Ir"}, "method": {"name": "r²SCAN", "program": "dft", "known_error": "These runs use's own PAW data, which differ from the ground state's."}, "notes": ["Spin–orbit coupling is left out, which can move the gradients at and beside Ir. In our tests it moved some heavy elements' by next to nothing, and Bi's in Bi₂Se₃ by over half.", "Where the asymmetry is near 1, the signs and Vzz's axis say little."], "structure": {"cell": {"a": 6.872, "b": 4.289, "c": 7.6}, "sites": [["Y", "4c", 0.0049, 0.25, 0.1919], ["Ir", "4c", 0.1597, 0.25, 0.5648], ["Ge", "4c", 0.2936, 0.25, 0.89]], "relaxed_in": "r²SCAN", "starting_structure": "a calculated one from the Materials Project"}, "values": {"sites": {"Ir": {"isomer_shift_mm_per_s": -0.03, "quadrupole_splitting_mm_per_s": 2.35, "Vzz_1e21_V_per_m2": 13.6, "asymmetry": 0.88, "Vzz_axis": "at 19° to its shortest bond (to Ge)"}}}, "ground_state": {"method": "r²SCAN", "program": "dft", "energy_above_hull_meV_per_atom": 0, "magnetic_order": "none"}, "notes_on_the_results": {"notes": ["The parameters are for atoms at rest. Velocities are for the γ ray of 73 keV. The splitting has the sign of eQVzz, for the ground level's tabulated quadrupole moment Q of +751 mb (Stone, IAEA, INDC(NDS)-0833, 2021).", "By Löwdin's projections in the DFT code, Ir's d orbitals hold 8.07 electrons, and dxy + dx²−y² − (dxz + dyz)/2 − dz² is +0.08, with z along the axis of Vzz. These counts move charge from anions to cations, so they compare only between sites with like neighbours, and to about 0.03 electron. A positive imbalance makes Vzz more positive, but uneven p orbitals, which aren't counted, often outweigh it.", "The isomer shift is against Ir metal, from the density at the nucleus by a straight line that is fitted to the measured shifts of 7 sites. So few sites make the known error itself unsure, and five of them are complex ions, which we calculated in salts of our own choice."]}, "run_times": {"this_property": ["r²SCAN single point with electric field gradients (12 atoms, 840 k-points): 68 s on 4 vCPUs (Intel Xeon).", "r²SCAN single point with electric field gradients on a coarser k-mesh as a check (12 atoms, 400 k-points): 58 s on 4 vCPUs (Intel Xeon).", "r²SCAN single point (12 atoms, 400 k-points): 12 s on 16 vCPUs (AMD EPYC).", "Together these used 12 vCPU-minutes."]}}